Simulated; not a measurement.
{"series": "Capture at the (+2/+1) level of interstitials in zinc-blende GaAs", "what_changes": "the atom that is put in", "about": "These values are gathered from the members' own records, and the series may have further members that aren't given here. A pair of members is compared in the methods that have both. The methods disagree on it if two put it in opposite orders, each by more than any stated margin, and it's otherwise too close to tell if one is within that margin. Signs are counted likewise. A percentage is null where the mean size is within the margin. Agreement between methods doesn't show that they're right.", "quantities": [{"quantity": "the level above the valence band, in eV", "methods_and_checks": ["DFT, in supercells of 120 to 224 sites, with the screened hybrid HSE06, r²SCAN with 1/ε∞ of exact exchange (DD-r²SCAN), the middle-range hybrid HISS and plain r²SCAN. Each has its own band edges and its own curves, along the line between the two charges' minima. A small v is a vacancy. HSE06's levels passed their lab check, missing 55 measured ones, mostly in Si, Ge and GaN, by 0.13 eV on average (10% of the gap), while HISS's and r²SCAN's failed it. HSE06's differences within a host missed by 0.14 eV, nearly their own mean size, its only three in oxides were about 0.4 eV too shallow, and no gate oxide or silicon nitride was checked."], "members": [{"member": "Ti_i", "HSE06": 0.59, "DD-r²SCAN": 0.51, "HISS": 0.81, "r²SCAN": 0.31}, {"member": "Mo_i", "HSE06": 0.37, "DD-r²SCAN": 0.37, "HISS": 0.54}, {"member": "Ru_i", "HSE06": 0.24, "HISS": 0.24}, {"member": "Ta_i", "HSE06": 0.88, "DD-r²SCAN": 0.88, "HISS": 1.1, "r²SCAN": 0.65}, {"member": "W_i", "HSE06": 0.47, "DD-r²SCAN": 0.46, "HISS": 0.66, "r²SCAN": 0.26}, {"member": "Ir_i", "note": "Its own record has further notes. In Ir_i(+2) the added Ir has taken a site of Ga, and the atom between the sites is the Ga that it ousted. In Ir_i(+1) the added Ir has taken a site of Ga, and the atom between the sites is the Ga that it ousted."}]}, {"quantity": "the mean of the two charges' relaxation energies, in eV", "methods_and_checks": ["DFT, in supercells of 120 to 224 sites, with the screened hybrid HSE06, r²SCAN with 1/ε∞ of exact exchange (DD-r²SCAN), the middle-range hybrid HISS and plain r²SCAN. Each has its own band edges and its own curves, along the line between the two charges' minima. A small v is a vacancy. These missed their lab check: 20 in HSE06, mostly in GaN, were too large by 0.17 eV on average (53% of their mean), as an offset and not a factor, though changes within a host were good to 28%."], "members": [{"member": "Ti_i"}, {"member": "Mo_i"}, {"member": "Ru_i"}, {"member": "Ta_i"}, {"member": "W_i"}, {"member": "Ir_i", "note": "Its own record has further notes. In Ir_i(+2) the added Ir has taken a site of Ga, and the atom between the sites is the Ga that it ousted. In Ir_i(+1) the added Ir has taken a site of Ga, and the atom between the sites is the Ga that it ousted."}]}, {"quantity": "the classical barrier to capturing an electron, in eV, where the level is in the gap and the curves give one under 2.5", "methods_and_checks": ["DFT, in supercells of 120 to 224 sites, with the screened hybrid HSE06, r²SCAN with 1/ε∞ of exact exchange (DD-r²SCAN), the middle-range hybrid HISS and plain r²SCAN. Each has its own band edges and its own curves, along the line between the two charges' minima. A small v is a vacancy. These missed their lab check: half of 16 in HSE06 were 0.12 to 2.3 eV where the measured activation energy is under 0.09, so a high one doesn't show that the real capture is slow."], "members": [{"member": "Ti_i"}, {"member": "Mo_i", "note": "HSE06's, DD-r²SCAN's, HISS's and r²SCAN's rest on an extended curve."}, {"member": "Ru_i", "note": "HSE06's, DD-r²SCAN's and r²SCAN's rest on an extended curve."}, {"member": "Ta_i", "note": "HSE06's, DD-r²SCAN's, HISS's and r²SCAN's rest on an extended curve.", "r²SCAN": 0.03}, {"member": "W_i", "note": "HSE06's, DD-r²SCAN's, HISS's and r²SCAN's rest on an extended curve."}, {"member": "Ir_i", "note": "Its own record has further notes. In Ir_i(+2) the added Ir has taken a site of Ga, and the atom between the sites is the Ga that it ousted. In Ir_i(+1) the added Ir has taken a site of Ga, and the atom between the sites is the Ga that it ousted."}]}, {"quantity": "the classical barrier to capturing a hole, in eV, where the level is in the gap and the curves give one under 2.5", "methods_and_checks": ["DFT, in supercells of 120 to 224 sites, with the screened hybrid HSE06, r²SCAN with 1/ε∞ of exact exchange (DD-r²SCAN), the middle-range hybrid HISS and plain r²SCAN. Each has its own band edges and its own curves, along the line between the two charges' minima. A small v is a vacancy. These missed their lab check: half of 16 in HSE06 were 0.12 to 2.3 eV where the measured activation energy is under 0.09, so a high one doesn't show that the real capture is slow."], "members": [{"member": "Ti_i", "note": "HSE06's, DD-r²SCAN's, HISS's and r²SCAN's rest on an extended curve."}, {"member": "Mo_i", "note": "HSE06's, DD-r²SCAN's, HISS's and r²SCAN's rest on an extended curve.", "r²SCAN": 0.0}, {"member": "Ru_i", "HSE06": 0.0, "DD-r²SCAN": 0.0, "HISS": 0.0, "r²SCAN": 0.0}, {"member": "Ta_i"}, {"member": "W_i", "note": "HSE06's, DD-r²SCAN's, HISS's and r²SCAN's rest on an extended curve."}, {"member": "Ir_i", "note": "Its own record has further notes. In Ir_i(+2) the added Ir has taken a site of Ga, and the atom between the sites is the Ga that it ousted. In Ir_i(+1) the added Ir has taken a site of Ga, and the atom between the sites is the Ga that it ousted. HSE06's, DD-r²SCAN's, HISS's and r²SCAN's rest on an extended curve.", "HISS": 0.0, "r²SCAN": 0.0}]}]}